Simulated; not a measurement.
{"formula": "SnF4", "space_group": "Cmmm", "property": "refractive index and optical absorption", "method": {"name": "r²SCAN+rVV10 by independent particles, moved to HSE06's gap, without excitons, local fields, phonons or spin–orbit coupling", "program": "dft", "known_error": "In our tests on 54 crystals with direct gaps over 1.2 eV, it missed the refractive index measured below the gap by 3% on average, while Abbe numbers were about a quarter too high, and absorption near the edge was often only half the measured."}, "notes": ["Local fields would lower the index and the absorption most for light polarised perpendicular to its chains.", "The onsets rest on HSE06's gap, which is too narrow in such halides, and leave out excitons, which lower a real edge and so take back part of that error. In our tests on five, that gap lay from 1.5 eV under the measured edge of absorption to 0.3 above it.", "The remaining notes are on the crystal's structure and ground state.", "The gap of a halide in r²SCAN+rVV10 is typically 25 to 35% too narrow, by our tests."], "structure": {"cell": {"a": 5.525, "b": 6.893, "c": 3.312}, "sites": [["Sn", "2a", 0, 0, 0], ["F", "4h", 0.2223, 0, 0.5], ["F", "4i", 0, 0.2752, 0]], "relaxed_in": "r²SCAN+rVV10", "starting_structure": "a calculated one from the Open Quantum Materials Database"}, "values": {"refractive_index_at_long_wavelengths": 1.53, "electronic_permittivity": 2.34, "refractive_index_at_589_nm": 1.54, "refractive_index_at_589_nm_by_polarisation": {"along a": 1.49, "along b": 1.58, "along c": 1.55}, "birefringence_at_long_wavelengths": 0.082, "birefringence_at_589_nm": 0.085, "abbe_number": 67, "onset_of_direct_absorption_at_1_per_μm_eV": 5.84, "onset_above_band_gap_eV": 0.07, "onset_of_direct_absorption_at_10_per_μm_eV": 6.93, "direct_absorption_at_589_nm_per_μm": 0, "efficiency_of_an_ideal_solar_cell_0.5_μm_thick_by_direct_absorption_percent": 0.0}, "ground_state": {"method": "r²SCAN+rVV10", "program": "dft", "energy_above_hull_meV_per_atom": 70, "magnetic_order": "none"}, "notes_on_the_results": {"notes": ["Every transition is moved up by 1.48 eV, which makes the least direct gap 5.78 eV, as in HSE06. That is also its band gap, to within 0.02 eV.", "The transition across r²SCAN+rVV10's least direct gap, at Γ, is allowed: its Kane energy 2|p|²/m is 1.22 eV, as a mean over polarisations (3.7 along a, 0.00 along b and 0.00 along c).", "Some polarisation reaches 1 per μm at 5.79 eV, and at 6.69 eV all of them do, a spread of 0.91 eV. By axis, it is first reached at 5.79 eV along a, 6.69 eV along b and 6.20 eV along c.", "Up to 13 eV, the mean ε₂, smoothed by 0.1 eV, has a peak of 2.3 at 11.2 eV.", "The remaining notes are on the crystal's structure and ground state.", "The crystal lies 70 meV per atom above another structure of this formula, a measured one (COD 1528582) in space group I4/mmm."]}, "run_times": {"this_property": ["HSE06 single point with band energies (5 atoms, 90 k-points, bands at 5 k-points): 4 s on 16 vCPUs (AMD EPYC).", "r²SCAN+rVV10 single point with independent-particle optics (5 atoms, 250 k-points, 36 bands, k·p interpolation between the k-points): 18 s on 4 vCPUs (AMD EPYC).", "r²SCAN+rVV10 single point with independent-particle optics (5 atoms, 250 k-points, 1 k-point for the optics, 10 empty bands): 8 s on 4 vCPUs (AMD EPYC).", "Together these used 2.8 vCPU-minutes."]}}